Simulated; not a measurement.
{"formula": "U2PtC2", "space_group": "I4/mmm", "property": "magnetic ground state among collinear orders", "method": {"name": "r²SCAN", "program": "dft", "known_error": "On compounds of Ce, Yb and the actinides in our tests, it told rightly whether a magnet has a net moment or is an antiferromagnet in 29 of 41, and gave moments to 30 of 43 that have no magnetic order."}, "notes": ["The moments are spins alone, and a site's is that within a sphere whose radius is about 0.4 of its atom's shortest bond.", "The values with spin–orbit coupling rest on a further run, with no atom moved and the spins started along c. All the others leave it out.", "The polarisation is averaged over about 0.1 eV.", "A partly filled 5f shell has several states in r²SCAN, and a calculation can end in one that is up to 0.1 eV per atom above the lowest, with another gap and another ranking of the magnetic orders. In our tests, r²SCAN's volumes for metals with moments on uranium ran from 4% too small to 7% too large. In our tests against measurement, r²SCAN bound uranium's carbides too weakly, by 0.05 to 0.3 eV per atom, and most where they have least carbon.", "The moments on uranium are the spins alone, without the orbital moment, which opposes the spin and is usually as large or larger. The real moments on uranium, and their order, may be quite different, and in many such metals they vanish.", "The fillings of the 5f orbitals in these states weren't compared, so some of the difference between them may not be a coupling of the spins.", "DFT can miss strong correlation in the 5f bands of uranium, so the real states at the Fermi level may be quite different.", "r²SCAN can give a metal moments that are too large, or that the real one lacks, and can choose the wrong order."], "caution": "Some of these results are doubtful; see the notes after them.", "structure": {"cell": {"a": 3.55, "c": 12.592}, "sites": [["U", "4e", 0, 0, 0.3508], ["Pt", "2a", 0, 0, 0], ["C", "4e", 0, 0, 0.1674]], "relaxed_in": "r²SCAN", "starting_structure": "a calculated one from the Materials Project"}, "values": {"magnetic_order": "ferromagnetic", "kind_of_order_is_decided_in_this_method": true, "net_moment_μB_per_formula_unit": 3.24, "magnetisation_T": 0.48, "site_moments_μB": {"U": 1.32, "Pt": -0.09, "C": -0.13}, "spin_polarisation_at_fermi_level_percent": 35, "with_spin_orbit": {"sizes_of_spin_moments_μB": {"U": 1.12}, "net_spin_moment_μB_per_formula_unit": 2.79}, "without_it_on_the_same_k_points": {"sizes_of_spin_moments_μB": {"U": 1.31}, "net_spin_moment_μB_per_formula_unit": 3.17}, "list_of_orders": [{"order": "parallel spins", "energy_meV_per_magnetic_atom": 0}, {"order": "spins opposed in half of the U–U pairs at 3.55 Å, 1/4 at 3.57 Å and none at 3.76 Å", "energy_meV_per_magnetic_atom": 17.8}, {"order": "spins opposed in all of the U–U pairs at 3.55 Å, half at 3.57 Å and none at 3.76 Å", "energy_meV_per_magnetic_atom": 37}, {"order": "spins opposed in half of the U–U pairs at 3.55 Å, half at 3.57 Å and all at 3.76 Å", "energy_meV_per_magnetic_atom": 49}]}, "measured": ["Measurements find no magnetic order, down to 0.38 K, from heat capacity, susceptibility and resistivity, on a polycrystal (Wakeham et al., arXiv:1501.06621, 2015)."], "ground_state": {"method": "r²SCAN", "program": "dft", "energy_above_hull_meV_per_atom": 0}, "notes_on_the_results": {"notes": ["By their coarse meshes of k-points, the list's energies can be several meV off.", "This is the lowest state found from ten collinear starts. The list's distances and energies, per U, are from rougher runs with fewer k-points, on the structure relaxed from parallel spins. With the two compared states relaxed and with the full k-points, the best other state of short period lies 33 meV per U higher. An order that turns over less often, as with two layers up and two down, lies closer to parallel spins, at +12.8 meV per U with the full k-points, but isn't counted as the best other state. The list leaves out further states, from +55 up.", "Spin–orbit coupling takes the ground state's density of states at the Fermi level from 0.63 to 0.87 per eV per atom. So large a change may come from a sharp peak, and is then unreliable."]}}